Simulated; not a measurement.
{"formula": "LaInF6", "space_group": "Fm-3m", "property": "orbital make-up of the electronic states", "method": {"name": "r²SCAN, with Löwdin's projections of the states", "program": "our DFT code", "known_error": "In our tests on 61 crystals, our DFT code and VASP agreed within 0.05 eV on a centre and 1 point on a share nine times in ten, but another choice of orbitals often changes a share by 10 to 60% of itself, and typically moves a centre by 0.1 eV, or by 0.3 for an early metal's d and 0.7 for a metal's p."}, "notes": ["Our DFT code projects the states on free atoms' orbitals, made orthogonal by Löwdin's method, and our own script averages over energy, so counts and shares are approximate.", "A shell's centre is the mean energy of the middle 80% of its filled states, over all its element's atoms, and its marks are the means around their 10% and 90% points. Its count includes its share of the bonds, so a formally empty shell has one too.", "What a shell has below the lowest energy that is counted, as in the 2s bands of N, O and F, is left out, so its count can be short.", "Energies are from the valence-band top, and states are counted down to −12 eV, or −17 for In 5s. A shell may have gaps between its marks, so its centre is a mean and needn't be a level. Weight in a distant band can pull a mark far out, and the centre too.", "The shares of the highest filled and the lowest empty state are means over any states that are degenerate with them. Those within 0.3 eV can differ, since a flatter band nearby can outweigh that state.", "The d shell of La is wide enough to take in part of the neighbours' states, so its weight in the filled states can be too high.", "The f shell of La is empty in the free atom, so its count is mixed in from other states, and its weight in the filled states depends much on the projection.", "r²SCAN puts the empty f levels of La too low, so their share of the lowest empty states can be too high.", "These states are calculated without spin–orbit coupling, which would split In 5p.", "The remaining notes are on the crystal's structure and ground state.", "The gap of a halide in r²SCAN is typically 25 to 35% too narrow, by our tests."], "caution": "Some of these results are doubtful; see the notes after them.", "structure": {"cell": {"a": 8.814}, "sites": [["La", "4a", 0, 0, 0], ["In", "4b", 0.5, 0.5, 0.5], ["F", "24e", 0.2644, 0, 0]], "relaxed_in": "r²SCAN", "starting_structure": "a calculated one from the Alexandria database"}, "values": {"filled_shells": {"La 5d": {"electrons_per_atom": 0.8, "centre_eV": -1.36, "lower_mark_eV": -2.9, "upper_mark_eV": -0.6}, "La 4f": {"electrons_per_atom": 0.2, "centre_eV": -0.78, "lower_mark_eV": -2.1, "upper_mark_eV": -0.2}, "In 5s": {"electrons_per_atom": 0.4, "centre_eV": -3.6, "lower_mark_eV": -3.9, "upper_mark_eV": -3.1}, "In 5p": {"electrons_per_atom": 0.5, "centre_eV": -2.0, "lower_mark_eV": -2.5, "upper_mark_eV": -1.0}, "F 2p": {"electrons_per_atom": 5.6, "centre_eV": -0.86, "lower_mark_eV": -2.5, "upper_mark_eV": -0.2}}, "shares_within_0.3_eV_of_the_valence_band_top_percent": {"F 2p": 96, "the rest": 3}, "shares_within_0.3_eV_of_the_conduction_band_bottom_percent": {"In 5s": 34, "F 2p": 7, "La 4f": 6, "In 5p": 1, "the rest": 52}, "shares_of_the_highest_filled_state_percent": {"F 2p": 90, "La 4f": 1, "the rest": 9}, "shares_of_the_lowest_empty_state_percent": {"In 5s": 31, "F 2p": 7, "the rest": 63}}, "ground_state": {"method": "r²SCAN", "program": "our DFT code", "energy_above_hull_meV_per_atom": 93, "magnetic_order": "none"}, "notes_on_the_results": {"notes": ["The rest of the states lies in shells that aren't named, such as most elements' outer s, or in no orbital, as between the atoms. At the conduction-band bottom it is so large that the named shells are a poor description. Most metals' empty p shells aren't projected on, so their neighbours' counts and shares take in part of that weight."]}, "run_times": {"this_property": ["Our DFT code, r²SCAN single point with density of states (8 atoms, 5×5×5 k-mesh, 11×11×11 k-mesh for the density of states): 11 s on 4 vCPUs (AMD EPYC)."]}}